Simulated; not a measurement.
{"formula": "Zn3(PO4)2", "space_group": "C2/c", "property": "Seebeck coefficient against doping and temperature", "of": {"carriers": "holes"}, "method": {"name": "Boltzmann equation at a constant relaxation time, on r²SCAN's bands with spin–orbit coupling", "program": "The DFT code and BoltzTraP2 26.3.1", "known_error": "In our only tests with gaps over 1 eV in r²SCAN, on three oxides and TiCoSb, whose gaps reach 2.2 eV, it fell short of all 14 measured coefficients, typically by a third. Our checks add no k-points between the lines that a note describes, so a value can occasionally be off by several times what they show, above all where many bands cross near an edge, as in a supercell."}, "notes": ["Each mass is that of one parabolic band with as many holes and the same conductivity or Seebeck coefficient.", "The values without an axis are for grains of all orientations side by side. In so low a symmetry the axes are the conductivity's principal ones, which are found anew at each doping and temperature.", "While one sign of carrier conducts, the coefficient depends on how the relaxation time changes with energy, and not on its length. The second set of values has scattering in proportion to the density of states, which in doped crystals missed measurements by more, nearly always falling short, and sometimes had the wrong sign.", "Doping only moves the Fermi level in the static crystal's bands, which is crude at 10²¹ per cm³. Phonon drag and polarons are left out, and whether the crystal can be so doped or so heated isn't calculated.", "The remaining notes are on the crystal's structure and ground state.", "The gap in r²SCAN is typically 20 to 30% too narrow, by our tests."], "caution": "Some of these results are doubtful; see the notes after them.", "structure": {"cell": {"a": 8.192, "b": 5.647, "c": 14.971, "beta": 105.07}, "sites": [["Zn", "4e", 0, 0.2479, 0.25], ["Zn", "8f", 0.2323, 0.4456, 0.9323], ["P", "8f", 0.1597, 0.4296, 0.6286], ["O", "8f", 0.0074, 0.4702, 0.3542], ["O", "8f", 0.1191, 0.1942, 0.5779], ["O", "8f", 0.209, 0.0813, 0.2789], ["O", "8f", 0.2173, 0.3931, 0.0629]], "relaxed_in": "r²SCAN", "starting_structure": "a measured one from the Crystallography Open Database"}, "values": {"net_doping_per_cm3": [1e+18, 1e+19, 1e+20, 1e+21], "seebeck_coefficient_microvolt_per_K": {"300 K": [676, 478, 283, 110], "600 K": [774, 576, 379, 192], "900 K": [832, 633, 435, 243]}, "seebeck_coefficient_with_scattering_by_density_of_states_microvolt_per_K": {"300 K": [620, 422, 227, 51], "600 K": [710, 512, 315, 126], "900 K": [772, 574, 376, 185]}, "seebeck_coefficient_by_axis_microvolt_per_K": {"best conducting": {"300 K": [671, 473, 277, 101], "600 K": [759, 561, 363, 174], "900 K": [814, 615, 417, 224]}, "second": {"300 K": [680, 482, 286, 115], "600 K": [771, 573, 376, 186], "900 K": [818, 620, 422, 227]}, "third": {"300 K": [690, 493, 299, 139], "600 K": [839, 641, 445, 264], "900 K": [904, 706, 508, 315]}}, "conductivity_over_relaxation_time_1e18_per_ohm_m_s": {"300 K": [0.0067, 0.067, 0.65, 5.2], "600 K": [0.0042, 0.042, 0.41, 3.6], "900 K": [0.003, 0.03, 0.3, 2.7]}, "conductivity_over_relaxation_time_by_axis_1e18_per_ohm_m_s": {"best conducting": {"300 K": [0.01, 0.1, 1.0, 7.8], "600 K": [0.006, 0.06, 0.59, 5.0], "900 K": [0.004, 0.04, 0.39, 3.5]}, "second": {"300 K": [0.0078, 0.078, 0.77, 6.3], "600 K": [0.005, 0.05, 0.49, 4.3], "900 K": [0.0034, 0.034, 0.34, 3.1]}, "third": {"300 K": [0.0019, 0.019, 0.18, 1.6], "600 K": [0.0016, 0.016, 0.16, 1.5], "900 K": [0.0016, 0.016, 0.16, 1.6]}}, "fermi_level_below_the_valence_band_top_eV": {"300 K": [-0.14, -0.08, -0.02, 0.06], "600 K": [-0.35, -0.23, -0.11, 0.02], "900 K": [-0.59, -0.41, -0.23, -0.05]}, "conductivity_mass_in_electron_masses": {"300 K": [4.2, 4.2, 4.3, 5.4], "600 K": [6.7, 6.7, 6.8, 7.8], "900 K": [9.4, 9.4, 9.5, 10]}, "seebeck_mass_in_electron_masses": {"300 K": [4.1, 4.1, 4.1, 4.1], "600 K": [4.4, 4.4, 4.4, 4.5], "900 K": [4.6, 4.6, 4.6, 4.6]}, "highest_power_factor_over_relaxation_time_1e10_W_per_m_K2_s": {"300 K": 7.3, "600 K": 13, "900 K": 16}, "doping_at_that_power_factor_per_cm3": {"300 K": 4e+20, "600 K": 1e+21, "900 K": 1e+21}, "seebeck_coefficient_at_that_power_factor_microvolt_per_K": {"300 K": 165, "600 K": 192, "900 K": 243}, "gap_of_these_bands_eV": 4.21}, "ground_state": {"method": "r²SCAN", "program": "dft", "energy_above_hull_meV_per_atom": 0, "magnetic_order": "none"}, "notes_on_the_results": {"notes": ["The bands have a gap of 4.21 eV, against a gap of 4.21 eV without spin–orbit coupling.", "The sums count the calculated bands' states within 1.2 eV of the band edges, with BoltzTraP2's limit on the Fermi function's argument (fd._FD_XMAX) set to 60. For the second set, our script finds the mean squared velocity at each energy in bins of 0.005 meV, on up to eight randomly shifted k-meshes.", "BoltzTraP2 interpolated the bands from 707 k-points that symmetry leaves distinct, and misses further points near the edges by about 1 meV. The crystal's lattice planes lie up to 14.5 Å apart, so each k-point near a band edge was put on a line of 16 across the zone, at right angles to those planes. As a check, the sums were repeated with lines of half as many, and with a Fourier series that is smoother from one line to the next, each time with other random shifts. That changes the given tables of Seebeck coefficients and conductivities by 5% or less, with a coefficient's size taken as at least 86 μV/K and at most 500.", "The highest power factor is sought among the dopings of 10¹⁷ to 10²¹ per cm³ that give the coefficient the carriers' own sign, and leave the Fermi level within 0.5 eV of the gap. At 600 and 900 K it is still rising at one of those limits."]}, "run_times": {"this_property": ["r²SCAN+SOC single point with band energies, 6 runs (26 atoms, 32 k-points): from 33 s (bands at 40 k-points) to 8.3 min (bands at 185 k-points) on 16 vCPUs, summing to 18 min.", "BoltzTraP2, band interpolation and Boltzmann transport, 3 runs (26 atoms, 15 bands): from 13 s (359 irreducible k-points) to 32 s (707 irreducible k-points) on 4 vCPUs (Intel Xeon), summing to 73 s.", "Together these used 4.8 vCPU-hours."]}}